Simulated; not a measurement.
{"formula": "BiCuSnS4", "space_group": "Imma", "property": "Seebeck coefficient against doping and temperature", "of": {"carriers": "holes"}, "method": {"name": "Boltzmann equation at a constant relaxation time, on r²SCAN's bands with spin–orbit coupling", "program": "The DFT code and BoltzTraP2 26.3.1", "known_error": "In our tests on six undoped semimetals at 300 K, it had the wrong sign in four, and missed the measured coefficients by 9 to 177 μV/K. In later tests with the DFT code on ScAs and WSi₂, whose bands overlap by over 1 eV, it had the right signs, and missed their small coefficients by up to 7 μV/K. In our tests on 18 doped crystals with gaps under 1 eV in r²SCAN, it missed 76 measured coefficients by 24 μV/K in the median, and nine in ten by under 100."}, "notes": ["BoltzTraP2 interpolated the bands from 372 k-points that symmetry leaves distinct, and misses further points near the edges by about 1 meV.", "Each mass is that of one parabolic band with as many holes and the same conductivity or Seebeck coefficient. Those are of the holes alone, and count the undoped crystal's own among them.", "The values without an axis are for grains of all orientations side by side.", "While one sign of carrier conducts, the coefficient depends on how the relaxation time changes with energy, and not on its length. The second set of values has scattering in proportion to the density of states, which in doped crystals missed measurements by more, nearly always falling short, and sometimes had the wrong sign. Among undoped semimetals it had the measured sign in CoSi, NbP, NbAs, TaAs and ScAs, but on r²SCAN's bands not in Fe₂VAl.", "Doping only moves the Fermi level in the static crystal's bands, which is crude at 10²¹ per cm³. Phonon drag and polarons are left out, and whether the crystal can be so doped or so heated isn't calculated.", "The remaining notes are on the crystal's structure and ground state.", "r²SCAN puts Cu's and Ag's filled d levels too high, so such a compound's gap is typically 0.6 to 1.1 eV too narrow, and can close."], "caution": "Some of these results are doubtful; see the notes after them.", "structure": {"cell": {"a": 7.62, "b": 7.738, "c": 10.723}, "sites": [["Bi", "4c", 0.25, 0.25, 0.25], ["Cu", "4e", 0, 0.25, 0.6331], ["Sn", "4a", 0, 0, 0], ["S", "8h", 0, 0.0107, 0.7598], ["S", "8i", 0.239, 0.25, 0.9893]], "relaxed_in": "r²SCAN", "starting_structure": "a calculated one from the Alexandria database"}, "values": {"net_doping_per_cm3": [1e+18, 1e+19, 1e+20, 1e+21], "seebeck_coefficient_microvolt_per_K": {"300 K": [-6, 14, 132, 71], "600 K": [-35, -27, 48, 106], "900 K": [-55, -52, -15, 110]}, "seebeck_coefficient_with_scattering_by_density_of_states_microvolt_per_K": {"300 K": [-75, -82, -114, 40], "600 K": [-56, -58, -77, -23], "900 K": [-66, -67, -73, -67]}, "seebeck_coefficient_by_axis_microvolt_per_K": {"a": {"300 K": [-35, -23, 89, 74], "600 K": [-44, -39, 18, 97], "900 K": [-61, -59, -29, 96]}, "b": {"300 K": [29, 54, 162, 86], "600 K": [-6, 5, 96, 126], "900 K": [-30, -25, 23, 133]}, "c": {"300 K": [10, 36, 151, 53], "600 K": [-48, -40, 39, 91], "900 K": [-70, -67, -34, 94]}}, "conductivity_over_relaxation_time_1e18_per_ohm_m_s": {"300 K": [2.8, 2.7, 3.7, 22], "600 K": [6.4, 6.3, 6.3, 20], "900 K": [11, 11, 10, 18]}, "conductivity_over_relaxation_time_by_axis_1e18_per_ohm_m_s": {"a": {"300 K": [3.8, 3.6, 3.9, 20], "600 K": [7.6, 7.4, 7.0, 18], "900 K": [12, 12, 11, 17]}, "b": {"300 K": [2.0, 2.1, 3.3, 23], "600 K": [5.1, 5.1, 5.5, 22], "900 K": [9.8, 9.8, 9.5, 22]}, "c": {"300 K": [2.5, 2.5, 3.9, 22], "600 K": [6.5, 6.4, 6.3, 19], "900 K": [12, 12, 11, 17]}}, "undoped_seebeck_coefficient_microvolt_per_K": {"300 K": -8, "600 K": -36, "900 K": -55}, "undoped_seebeck_coefficient_with_scattering_by_density_of_states_microvolt_per_K": {"300 K": -74, "600 K": -56, "900 K": -66}, "undoped_seebeck_coefficient_by_axis_microvolt_per_K": {"a": {"300 K": -37, "600 K": -44, "900 K": -61}, "b": {"300 K": 26, "600 K": -7, "900 K": -30}, "c": {"300 K": 7, "600 K": -49, "900 K": -70}}, "undoped_conductivity_over_relaxation_time_1e18_per_ohm_m_s": {"300 K": 2.8, "600 K": 6.4, "900 K": 11}, "undoped_conductivity_over_relaxation_time_by_axis_1e18_per_ohm_m_s": {"a": {"300 K": 3.8, "600 K": 7.6, "900 K": 12}, "b": {"300 K": 2.0, "600 K": 5.1, "900 K": 9.8}, "c": {"300 K": 2.5, "600 K": 6.6, "900 K": 12}}, "undoped_carriers_of_each_sign_per_cm3": {"300 K": 2.4e+19, "600 K": 6.8e+19, "900 K": 1.4e+20}, "fermi_level_below_the_valence_band_top_eV": {"300 K": [-0.04, -0.03, 0.0, 0.11], "600 K": [-0.08, -0.08, -0.04, 0.1], "900 K": [-0.12, -0.12, -0.09, 0.07]}, "conductivity_mass_in_electron_masses": {"300 K": [1.1, 1.1, 1.1, 1.3], "600 K": [1.3, 1.3, 1.3, 1.5], "900 K": [1.5, 1.5, 1.5, 1.7]}, "seebeck_mass_in_electron_masses": {"300 K": [2.8, 2.8, 2.8, 2.5], "600 K": [2.5, 2.5, 2.5, 2.2], "900 K": [2.2, 2.2, 2.2, 2.0]}, "highest_power_factor_over_relaxation_time_1e10_W_per_m_K2_s": {"300 K": 15, "600 K": 23, "900 K": 22}, "doping_at_that_power_factor_per_cm3": {"300 K": 5e+20, "600 K": 8e+20, "900 K": 1e+21}, "seebeck_coefficient_at_that_power_factor_microvolt_per_K": {"300 K": 116, "600 K": 118, "900 K": 110}, "overlap_of_these_bands_eV": 0.03}, "ground_state": {"method": "r²SCAN", "program": "dft", "energy_above_hull_meV_per_atom": 57, "magnetic_order": "none"}, "notes_on_the_results": {"notes": ["The undoped crystal's own electrons and holes change the coefficient by 10 μV/K or more up to 10²⁰ per cm³ at 300 K, up to 10²⁰ at 600 K and up to 10²¹ at 900 K, and the second set's often at heavier doping and lower temperature too. Those values, of which some even have their sign reversed, hang on the overlap, and on giving electrons and holes the same relaxation time. r²SCAN can close a real gap. HSE06 gives these bands a gap of 0.29 eV.", "The bands have an overlap of 0.03 eV, against a gap or overlap of under 0.05 eV without spin–orbit coupling. A narrow gap or an overlap can change much with the method, and these results with it.", "Within 0.3 eV of their top, the valence bands have maxima at a point near k = (0.2, 0.63, 0) (4 valleys) and at the zone-boundary point k = (0, 0, 1) (one valley, 0.25 eV lower). Here k is in the reciprocal axes of the conventional cell. Valleys with a barrier of under 15 meV between them count as one.", "If the real crystal has a gap, even HSE06 may leave it too narrow or closed, since the structure was relaxed without one, which can move the bonds that set it.", "The undoped values hang on the overlap, and the coefficient above all on the assumption that electrons and holes have the same relaxation time.", "The highest power factor is sought among the dopings of 10¹⁷ to 10²¹ per cm³ that give the coefficient the carriers' own sign, and leave the Fermi level within 0.5 eV of the overlap. At 900 K it is still rising at one of those limits.", "The remaining notes are on the crystal's structure and ground state.", "Spin–orbit coupling takes the ground state's density of states at the Fermi level from 0.03 to 0.09 per eV per atom."]}, "run_times": {"this_property": ["r²SCAN+SOC single point with band energies, 3 runs (14 atoms, 192 k-points): from 20 s (bands at 27 k-points) to 90 s (bands at 148 k-points) on 16 vCPUs, summing to 2.9 min.", "BoltzTraP2, band interpolation and Boltzmann transport (14 atoms, 10 bands, 372 irreducible k-points): 4 s on 4 vCPUs (Intel Xeon).", "BoltzTraP2, band interpolation and search for valleys (14 atoms, 10 bands, 372 irreducible k-points): 3 s on 4 vCPUs (Intel Xeon).", "Together these used 47 vCPU-minutes."]}}